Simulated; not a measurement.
{"material": "amorphous SiO₂/largely crystalline HfO₂ with an oxide layer of 75% Gd and 25% Ca", "family": "dipole layers between amorphous silica and largely crystalline hafnia", "design": {"dopant": "Gd", "codopant": "Ca", "share": 25}, "added_cations_1e14_per_cm2": {"Ca": 1.81, "Gd": 5.44}, "method": "Learned potentials made this structure. NEP89 quenched the two films, and PET-MAD relaxed them, and then, with every mass set to 25 u, melted the middle of the stack at 5000 K, held it at 3200 K for 4.5 ps, cooled it to 1400 K in 9 ps and then to 100 K, and relaxed it. r²SCAN in VASP at 420 eV (PAW, Γ point, dipole correction) then relaxed it for up to 12 steps, towards 0.12 eV/Å. Atoms tagged 0 stayed where the potentials put them, and those tagged 2 moved as one body. A threshold shift is the vacuum step of a blank, which is the same stack with a layer of HfO₂, less this stack's. The learned potential is poor for open 4f shells, so it melted Y in place of Gd, and only the DFT relaxation tells the two apart. There Gd is trivalent, with its 4f electrons held in the core, so their levels are left out of the gap. Our DFT code has no PAW file of Eu, Gd or Yb with 4f in the core, so VASP calculated these cells. The undoped ones are our DFT code's.", "check_against_measurements": "This method missed its check: for six elements, differences between mean shifts were 0.32 V off, where 0.25 was allowed and predicting no change gives 0.44. That supports a large change's direction, and not its size. The other quantities are unchecked. No measured shift was compared for Ca. Measured with Gd alone, in other stacks: about −0.35 V from a cap of unknown dose, though +0.11 V without the gate's silicon overlayer (Caraveo-Frescas et al., Applied Physics Letters, 2012).", "limits": "There is no silicon channel, gate metal or fixed charge, and the layer was put at the interface by hand. The potentials have no explicit long-range electrostatics. PET-MAD's energies favour large dipoles more than r²SCAN's do, so it probably exaggerates differences between layers. The slab's free faces can set its gap. The melt's height is fixed by an assumed volume for each oxide, which the added thickness mostly repeats.", "note": "This is one small glass. Its step scatters from glass to glass by 0.6 to 1.2 V, depending on the layer, so only the mean of many is a prediction. A state's shares are of its weight inside VASP's PAW spheres, and another division would give other shares.", "zero_of_the_shifts": "The blank only adds HfO₂ to HfO₂, which should shift nothing, yet its vacuum step lies 0.26 ± 0.05 V from that of the stack with no layer, for an unknown cause. So the zero of these shifts is unsure by about that much, and those from the blank were mostly more negative than the measured ones.", "threshold_shift_of_all_cells_V": {"mean": -0.67, "standard_error": 0.079, "cells": 127, "mean_from_the_stack_with_no_layer": -0.409}, "r2SCAN": {"vacuum_step_hafnia_less_silica_eV": -0.28, "slab_gap_eV": 4.301, "highest_filled_state_shares": {"O": 0.95, "Si": 0.0, "Hf": 0.05, "Ca": 0.0, "Gd": 0.0}, "lowest_empty_state_shares": {"O": 0.43, "Si": 0.27, "Hf": 0.07, "Ca": 0.01, "Gd": 0.21}, "threshold_shift_V": -1.245, "largest_force_left_eV_per_angstrom": 0.569, "dopants": {"Ca": {"effective_coordination_number": 5.18, "oxygen_bond_angstrom": 2.411, "share_of_its_oxygens_on_Si": 0.8, "share_of_its_oxygens_on_Hf": 0.2}, "Gd": {"effective_coordination_number": 5.54, "oxygen_bond_angstrom": 2.301, "share_of_its_oxygens_on_Si": 0.56, "share_of_its_oxygens_on_Hf": 0.48}}, "Si_O_Si_bridges": 40, "oxygens_on_one_Si": 16, "O_O_bonds": 0}, "structure_from_the_learned_potentials": {"cell_angstrom": [10.5, 10.5, 29.0], "elements": "O Si Si O O O Si O O O O Si O Si Si O Si Si O O O Si Si O O O O O O O O O Si O O O Si Si O O O Si O O O O Si O Si O Si O O O O Si O O Si Si O O Si Si O O Si O Si O O O Hf O O Hf O O Hf O O O Hf Hf Hf O O Hf O O Hf O O Hf O O O Hf O O O O O O Hf Hf O O O O O O O O O O O Hf Hf O O O O O O Hf Hf O O Hf O O Hf Hf Hf O O O O Hf O Hf Hf Hf O Ca O O O O Gd Gd Gd Gd Ca O Gd O Gd O O O O", "tags": "1101111001111010111110111011011110010100000000110000011001111100100100001221221122211221221112221111111221112112122212211121221222112222211112211111111111111111111", "positions_angstrom": [[1.398, 2.287, 9.518], [2.006, 8.538, 9.466], [0.545, 3.571, 8.849], [9.102, 0.745, 10.861], [10.206, 4.316, 9.995], [9.607, 3.294, 16.51], [4.741, 1.423, 11.847], [4.433, 6.752, 5.262], [5.133, 9.379, 5.758], [7.866, 3.935, 14.409], [4.831, 5.419, 9.494], [8.748, 4.952, 10.428], [10.224, 10.239, 13.651], [8.955, 9.348, 6.899], [4.865, 10.393, 14.361], [5.259, 4.156, 5.318], [1.522, 6.998, 12.168], [0.672, 0.951, 13.156], [4.668, 1.201, 15.238], [5.443, 0.995, 10.47], [7.486, 7.797, 15.774], [8.358, 6.497, 8.152], [3.749, 7.66, 14.365], [8.677, 4.7, 11.999], [1.142, 0.493, 11.646], [4.256, 7.725, 7.7], [8.805, 6.459, 9.736], [1.843, 5.435, 11.935], [6.817, 6.023, 8.076], [0.012, 2.455, 12.888], [7.329, 9.762, 9.625], [7.888, 7.89, 13.248], [6.292, 0.489, 9.238], [9.848, 2.943, 7.875], [9.446, 10.3, 8.113], [3.746, 9.263, 14.856], [4.066, 5.213, 5.696], [2.058, 1.071, 10.456], [5.896, 3.523, 7.728], [5.955, 1.586, 5.803], [10.474, 4.151, 5.586], [6.244, 3.152, 6.183], [1.408, 8.662, 7.936], [2.59, 8.597, 5.695], [10.284, 9.016, 5.973], [8.441, 7.936, 7.473], [6.758, 8.102, 14.36], [2.492, 10.144, 9.698], [6.064, 0.06, 6.417], [7.864, 3.404, 5.996], [1.165, 8.214, 6.403], [2.559, 4.74, 5.249], [1.379, 4.453, 7.752], [7.517, 1.526, 8.861], [0.121, 7.214, 12.906], [1.242, 4.994, 6.2], [0.971, 6.608, 6.232], [2.793, 7.059, 9.453], [8.406, 2.854, 15.537], [8.588, 0.386, 9.392], [4.566, 0.107, 12.776], [7.341, 4.267, 9.838], [9.262, 3.897, 6.66], [3.867, 6.323, 8.489], [0.895, 4.931, 14.843], [5.434, 0.229, 7.916], [4.122, 8.143, 6.101], [1.202, 8.125, 10.858], [6.134, 4.733, 8.79], [9.126, 5.378, 7.302], [7.634, 10.082, 6.26], [3.843, 5.244, 7.295], [2.296, 5.11, 16.135], [5.419, 7.744, 21.935], [5.418, 10.467, 21.741], [0.158, 2.191, 17.914], [8.918, 7.744, 21.933], [7.17, 5.258, 23.696], [0.122, 7.914, 17.922], [7.142, 6.363, 20.04], [8.921, 10.467, 21.742], [0.168, 2.817, 23.746], [8.919, 3.965, 23.323], [8.975, 5.262, 19.619], [6.909, 2.318, 18.416], [3.668, 5.258, 23.696], [8.917, 2.493, 21.933], [3.642, 2.412, 18.551], [3.668, 8.066, 23.748], [7.168, 2.816, 23.751], [1.911, 10.242, 19.62], [2.108, 1.084, 17.975], [5.232, 6.309, 18.036], [8.92, 9.214, 23.325], [0.169, 8.066, 23.748], [0.17, 0.009, 23.698], [2.101, 8.946, 17.912], [1.784, 5.009, 19.567], [3.615, 6.38, 20.042], [7.032, 2.652, 16.413], [0.237, 6.342, 20.126], [7.076, 1.139, 20.126], [8.906, 9.179, 17.784], [0.168, 5.259, 23.696], [1.919, 3.964, 23.323], [5.405, 10.143, 19.637], [0.051, 0.765, 16.478], [5.215, 3.612, 18.066], [7.168, 0.007, 23.698], [3.584, 1.124, 20.129], [3.51, 3.874, 19.911], [8.92, 5.218, 21.739], [5.212, 8.892, 17.979], [1.92, 10.467, 21.741], [5.419, 5.218, 21.74], [5.419, 2.493, 21.936], [7.351, 3.964, 19.435], [5.419, 3.965, 23.323], [7.168, 6.629, 22.222], [3.225, 6.866, 15.667], [8.455, 1.507, 14.606], [3.5, 4.071, 14.889], [1.919, 2.492, 21.933], [8.76, 1.414, 18.273], [3.669, 2.817, 23.749], [3.668, 1.378, 22.224], [5.398, 5.061, 19.561], [7.169, 8.066, 23.75], [1.918, 5.218, 21.74], [1.919, 9.214, 23.324], [1.864, 6.305, 17.936], [5.272, 1.103, 18.224], [0.168, 6.628, 22.222], [5.42, 9.214, 23.325], [0.167, 1.378, 22.223], [1.918, 7.744, 21.932], [3.669, 0.008, 23.699], [2.103, 3.658, 17.663], [0.016, 3.907, 19.254], [3.679, 7.672, 18.428], [0.159, 9.108, 19.612], [7.168, 1.378, 22.224], [3.668, 6.629, 22.222], [8.891, 10.31, 19.57], [5.327, 7.322, 14.084], [9.51, 8.899, 11.927], [0.26, 1.143, 19.925], [3.628, 9.059, 19.952], [6.354, 9.719, 14.498], [0.307, 8.565, 16.048], [1.87, 10.278, 15.999], [1.837, 3.748, 13.266], [5.473, 3.134, 14.843], [8.36, 2.521, 12.536], [9.183, 5.957, 13.983], [3.251, 1.903, 11.303], [7.116, 7.684, 18.021], [5.658, 2.493, 12.672], [9.064, 9.928, 15.581], [9.13, 6.465, 18.017], [1.899, 1.266, 14.157], [7.191, 9.168, 19.717], [2.813, 7.582, 13.051]]}, "structure_after_r2SCAN": {"cell_angstrom": [10.5, 10.5, 29.0], "elements": "O Si Si O O O Si O O O O Si O Si Si O Si Si O O O Si Si O O O O O O O O O Si O O O Si Si O O O Si O O O O Si O Si O Si O O O O Si O O Si Si O O Si Si O O Si O Si O O O Hf O O Hf O O Hf O O O Hf Hf Hf O O Hf O O Hf O O Hf O O O Hf O O O O O O Hf Hf O O O O O O O O O O O Hf Hf O O O O O O Hf Hf O O Hf O O Hf Hf Hf O O O O Hf O Hf Hf Hf O Ca O O O O Gd Gd Gd Gd Ca O Gd O Gd O O O O", "tags": "1101111001111010111110111011011110010100000000110000011001111100100100001221221122211221221112221111111221112112122212211121221222112222211112211111111111111111111", "positions_angstrom": [[1.341, 2.264, 9.44], [1.945, 8.531, 9.453], [0.545, 3.571, 8.849], [9.039, 0.854, 10.768], [10.199, 4.334, 9.984], [9.06, 3.404, 16.091], [4.608, 1.508, 11.758], [4.433, 6.752, 5.262], [5.133, 9.379, 5.758], [7.323, 4.161, 14.102], [4.83, 5.419, 9.492], [8.783, 5.04, 10.433], [9.866, 10.333, 13.493], [8.955, 9.348, 6.899], [4.402, 10.618, 14.354], [5.259, 4.156, 5.318], [0.971, 7.206, 12.022], [0.234, 1.086, 12.923], [4.22, 1.548, 14.991], [5.552, 1.089, 10.508], [6.698, 7.352, 15.39], [8.358, 6.497, 8.152], [3.106, 7.975, 14.227], [8.656, 4.878, 11.995], [0.991, 0.579, 11.554], [4.256, 7.725, 7.7], [8.807, 6.517, 9.717], [1.461, 5.698, 11.802], [6.817, 6.023, 8.076], [-0.513, 2.509, 12.612], [7.342, 9.808, 9.623], [7.279, 8.463, 13.134], [6.288, 0.517, 9.229], [9.848, 2.943, 7.875], [9.446, 10.3, 8.113], [3.162, 9.575, 14.703], [4.066, 5.213, 5.696], [1.967, 1.045, 10.382], [5.896, 3.523, 7.728], [5.955, 1.586, 5.803], [10.474, 4.151, 5.586], [6.244, 3.152, 6.183], [1.408, 8.662, 7.936], [2.59, 8.597, 5.695], [10.284, 9.016, 5.973], [8.441, 7.936, 7.473], [6.072, 8.205, 14.177], [2.465, 10.112, 9.705], [6.064, 0.06, 6.417], [7.864, 3.404, 5.996], [1.165, 8.214, 6.403], [2.559, 4.74, 5.249], [1.379, 4.453, 7.752], [7.483, 1.551, 8.739], [-0.509, 7.362, 12.592], [1.242, 4.994, 6.2], [0.971, 6.608, 6.232], [2.797, 7.086, 9.468], [7.8, 3.026, 15.19], [8.585, 0.475, 9.312], [4.478, 0.21, 12.716], [7.354, 4.288, 9.869], [9.262, 3.897, 6.66], [3.867, 6.323, 8.489], [0.234, 5.206, 14.605], [5.434, 0.229, 7.916], [4.122, 8.143, 6.101], [0.897, 8.193, 10.649], [6.134, 4.733, 8.79], [9.126, 5.378, 7.302], [7.634, 10.082, 6.26], [3.843, 5.244, 7.295], [1.639, 5.324, 15.87], [4.506, 7.831, 21.448], [4.505, 10.554, 21.255], [-0.637, 2.242, 17.543], [8.006, 7.831, 21.447], [6.258, 5.345, 23.21], [-0.796, 7.945, 17.581], [6.239, 6.43, 19.568], [8.008, 10.554, 21.256], [-0.745, 2.904, 23.26], [8.006, 4.052, 22.837], [8.098, 5.285, 19.173], [6.051, 2.401, 17.994], [2.755, 5.345, 23.21], [8.004, 2.58, 21.447], [2.797, 2.494, 18.082], [2.755, 8.153, 23.262], [6.256, 2.903, 23.265], [1.023, 10.333, 19.161], [1.265, 1.192, 17.539], [4.278, 6.348, 17.583], [8.007, 9.301, 22.838], [-0.743, 8.153, 23.261], [-0.743, 0.096, 23.212], [1.151, 9.019, 17.497], [0.924, 5.095, 19.146], [2.704, 6.472, 19.582], [6.454, 2.947, 16.108], [-0.668, 6.439, 19.644], [6.19, 1.217, 19.668], [7.999, 9.221, 17.356], [-0.745, 5.346, 23.21], [1.007, 4.051, 22.836], [4.51, 10.229, 19.176], [-0.806, 0.738, 16.207], [4.372, 3.686, 17.563], [6.256, 0.094, 23.212], [2.7, 1.216, 19.66], [2.68, 3.955, 19.453], [8.008, 5.305, 21.252], [4.325, 8.966, 17.539], [1.007, 10.554, 21.255], [4.507, 5.305, 21.254], [4.507, 2.58, 21.449], [6.448, 4.033, 19.027], [4.507, 4.052, 22.837], [6.256, 6.716, 21.736], [2.565, 7.198, 15.547], [7.796, 1.672, 14.261], [2.829, 4.375, 14.582], [1.007, 2.58, 21.447], [7.906, 1.524, 17.851], [2.756, 2.904, 23.263], [2.756, 1.465, 21.738], [4.501, 5.122, 19.102], [6.257, 8.153, 23.264], [1.005, 5.305, 21.254], [1.006, 9.301, 22.838], [0.976, 6.424, 17.555], [4.421, 1.185, 17.779], [-0.745, 6.715, 21.736], [4.507, 9.302, 22.838], [-0.745, 1.465, 21.737], [1.006, 7.832, 21.445], [2.756, 0.095, 23.213], [1.306, 3.815, 17.264], [-0.834, 3.981, 18.848], [2.779, 7.779, 17.961], [-0.758, 9.226, 19.192], [6.255, 1.466, 21.738], [2.756, 6.716, 21.736], [7.983, 10.394, 19.108], [4.612, 7.599, 13.727], [8.92, 9.064, 11.685], [-0.611, 1.237, 19.484], [2.727, 9.163, 19.479], [5.754, 9.761, 14.807], [-0.664, 8.42, 15.643], [0.937, 10.213, 15.508], [1.144, 3.979, 13.042], [4.89, 3.541, 14.617], [7.807, 2.78, 12.26], [8.669, 6.322, 14.094], [3.183, 1.881, 11.091], [6.218, 7.704, 17.624], [5.319, 2.751, 12.506], [8.229, 10.017, 15.181], [8.258, 6.472, 17.582], [1.354, 1.484, 14.022], [6.292, 9.268, 19.28], [2.07, 7.945, 13.013]]}, "run_times": ["melt and quench of 2 cells with the learned potential PET-MAD, 64 runs (163 atoms): 2,271 to 5,568 s each on 4 vCPUs (AMD EPYC, Intel Xeon).", "r²SCAN relaxation in VASP, 127 runs (163 atoms): 936 to 10,244 s each on 16 vCPUs (AMD EPYC, Intel Xeon).", "HSE06 single point in VASP, 4 runs (163 atoms): 1,462 to 2,427 s each on 16 vCPUs (AMD EPYC, Intel Xeon)."]}